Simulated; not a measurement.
{"material": "amorphous Zr₆₁Ti₂₀La₁₂Hf₇ oxide", "family": "amorphous high-κ oxides", "design": {"base": "Zr", "second": "La", "second_percent": 12, "third": "Hf", "third_percent": 7, "fourth": "Ti", "fourth_percent": 20, "nitrogen": 0}, "nominal_atomic_percent": {"Hf": 2.38, "La": 4.08, "O": 65.99, "Ti": 6.8, "Zr": 20.75}, "method": "One cell of this glass, which learned potentials quenched from the melt and DFT then relaxed. One cell's values scatter about the glass's. Springs kept the hot anions from pairing. So fast a quench leaves more disorder than a real glass has, and the composition may really crystallise or unmix. VASP then calculated the cells in r²SCAN+rVV10 at one k-point, without spin. A cell counts as relaxed if no force is over 0.15 eV/Å. A learned potential proposes how the ions follow a strain or a field, and directions in which it slides are pinned. That can leave one cell's modulus a fifth too high. The moduli are Voigt's averages, an upper bound. Neighbours are counted within 1.32 times the cation's usual distance to its three nearest anions, and their means are over the cations. The mean bond length averages each kind of bond's median. The formation energy is from the elements' crystals and molecules, whose runs had their own cutoff and k-meshes, with no correction. The electrons' responses are plain r²SCAN's. The spectrum is of independent electrons on a finer mesh, with the empty bands raised by HSE06's shift. Tauc's line is fitted where α is 30,000 to 200,000 per cm, and no gap is given where it ends well below the cells' lowest transitions. The index is at 633 nm, from ε∞ in a finite field, with that spectrum's dispersion.", "check_against_measurements": {"summary": "Against measurements on dense films and bulk glasses of oxides and oxynitrides, this method's mean error, and its root-mean-square error in a change, were: density 1% low and 5% (45 cases); Young's modulus 18% low and 21% (29 cases); index 1% high and 3% (34 cases); dielectric constant κ 3% low and 37% (76 cases); Tauc gap 13% low and 23% (31 cases, and 1 with no value). Over amorphous materials of all sorts, they were 1% high and 2% for 50 bond lengths, and 1% high and 13% for 53 coordination numbers. No formation energy or thermal conductivity was compared.", "properties": {"density": {"bar": "met", "least_change_taken_as_resolved": "12%"}, "Young's modulus": {"bar": "missed, with an error in a change of 21% (23% among films), against a bar of 11% and 64% for predicting no change", "least_change_taken_as_resolved": "26%"}, "refractive index": {"bar": "missed, with an error in a change of 4.1% among films, against a bar of 3.5% and 19% for predicting no change", "least_change_taken_as_resolved": "7%"}, "dielectric constant κ": {"bar": "missed, with an error in a change of 37% (45% among films), against a bar of 15% and 90% for predicting no change", "least_change_taken_as_resolved": "57%"}, "Tauc gap": {"bar": "missed, with an error in a change of 23%, against a bar of 9% and 39% for predicting no change", "least_change_taken_as_resolved": "26%"}, "mean bond length": {"bar": "missed, with an error in a change of 2.7% among films, against a bar of 2% and 22% for predicting no change", "least_change_taken_as_resolved": "4%"}, "mean coordination number": {"bar": "missed, with an error in a change of 13% (15% among films), against a bar of 10% and 69% for predicting no change", "least_change_taken_as_resolved": "17%"}}}, "known_limit": "In the comparison with measurements, five of nine films with much La or Zr had a calculated κ of 1.6 to 1.8 times the measured one, though two of LaLuO₃ had a third too little. So a rise in κ that comes from adding either may not be real.", "atoms_in_the_cell": {"Hf": 3, "La": 4, "O": 68, "Ti": 7, "Zr": 21}, "density_g_per_cm3": 5.608, "youngs_modulus_gpa": 134.792, "mean_coordination": 6.486, "mean_bond_length_angstrom": 2.154, "formation_energy_ev_per_atom": -3.63, "static_dielectric_constant": 27.669, "refractive_index": 2.189, "tauc_gap_ev": 4.703, "bulk_modulus_gpa": 127.813, "shear_modulus_gpa": 50.894, "electronic_dielectric_constant": 4.615, "hse06_gap_between_levels_at_gamma_ev": 4.563, "failures": [], "structure_from_the_learned_potential": {"cubic_cell_side_angstrom": 10.966, "positions_angstrom": {"Hf": [[4.066, 7.857, 9.269], [4.675, 7.442, 5.891], [2.736, 3.635, 3.262]], "La": [[1.957, 0.416, 10.584], [7.552, 8.301, 3.705], [3.785, 3.91, 8.04], [6.025, 0.84, 4.797]], "O": [[5.759, 3.252, 6.238], [6.338, 10.312, 0.909], [8.034, 1.612, 6.032], [7.251, 3.053, 4.043], [0.368, 5.793, 10.763], [8.278, 10.535, 7.399], [7.713, 0.946, 10.591], [7.17, 9.559, 9.351], [0.536, 7.068, 4.328], [6.218, 7.824, 1.758], [2.702, 3.047, 10.254], [2.576, 5.81, 3.634], [8.864, 2.505, 8.471], [6.395, 9.198, 5.592], [8.102, 3.81, 0.042], [7.527, 10.856, 3.237], [7.164, 4.743, 8.415], [6.28, 2.172, 1.737], [2.867, 9.577, 8.862], [9.964, 1.321, 4.197], [0.352, 2.126, 0.437], [9.001, 1.869, 1.65], [1.64, 1.862, 3.868], [4.381, 1.125, 10.614], [9.893, 9.529, 4.906], [8.82, 6.663, 5.156], [5.329, 8.001, 7.744], [2.567, 3.686, 5.378], [10.754, 2.19, 6.475], [10.641, 9.677, 7.396], [5.169, 3.989, 9.854], [6.214, 1.924, 8.54], [2.77, 1.529, 7.672], [1.053, 0.227, 1.97], [3.306, 4.559, 1.402], [5.352, 10.645, 7.686], [4.897, 9.091, 10.554], [6.887, 5.495, 3.298], [3.128, 10.144, 1.283], [5.053, 7.335, 3.978], [5.929, 4.733, 1.112], [8.097, 6.436, 10.792], [6.309, 5.98, 5.967], [3.165, 8.809, 6.103], [0.664, 8.019, 1.404], [3.697, 7.582, 1.664], [5.678, 6.669, 10.027], [8.546, 4.128, 6.427], [3.542, 2.022, 2.246], [10.825, 4.614, 5.173], [1.057, 7.232, 6.85], [3.628, 0.695, 5.213], [0.936, 3.74, 2.262], [8.882, 8.924, 0.187], [9.901, 5.782, 8.025], [1.353, 4.616, 7.597], [3.564, 5.92, 6.47], [1.177, 10.89, 5.924], [4.696, 4.3, 3.747], [10.352, 0.292, 9.781], [8.121, 7.965, 7.738], [9.348, 6.946, 2.499], [10.728, 8.074, 9.572], [10.83, 3.56, 9.622], [4.774, 10.273, 3.17], [2.731, 6.396, 9.299], [9.356, 4.268, 3.136], [1.931, 9.308, 3.855]], "Ti": [[6.139, 4.467, 4.821], [4.724, 9.334, 1.583], [6.857, 9.326, 7.373], [9.937, 5.987, 3.959], [7.404, 0.724, 1.613], [6.762, 5.047, 10.193], [7.282, 2.793, 7.469]], "Zr": [[0.035, 1.788, 2.459], [10.012, 7.268, 0.514], [10.362, 3.829, 7.735], [7.582, 3.877, 2.058], [9.442, 9.641, 9.074], [5.965, 0.27, 9.772], [1.251, 4.011, 0.235], [9.771, 0.164, 6.103], [4.5, 3.02, 0.563], [9.422, 2.115, 10.416], [2.814, 0.151, 3.166], [3.409, 10.525, 7.141], [0.722, 8.882, 5.64], [8.07, 6.111, 7.099], [4.895, 6.046, 2.418], [0.78, 6.546, 8.761], [9.215, 3.054, 4.839], [1.768, 1.87, 5.937], [1.956, 7.672, 2.739], [6.939, 8.156, 10.855], [1.676, 5.608, 5.638]]}}, "structure_relaxed_by_dft": {"cubic_cell_side_angstrom": 10.946, "positions_angstrom": {"Hf": [[4.067, 7.805, 9.393], [4.641, 7.46, 5.85], [2.714, 3.617, 3.27]], "La": [[1.988, 0.416, 10.531], [7.834, 8.515, 3.704], [3.801, 3.896, 8.017], [5.945, 1.015, 4.687]], "O": [[5.735, 3.289, 6.191], [6.425, 10.266, 0.955], [7.986, 1.629, 5.994], [7.232, 3.119, 4.013], [0.333, 5.752, 10.745], [8.228, 10.455, 7.291], [7.692, 0.979, 10.575], [7.21, 9.538, 9.344], [0.543, 7.101, 4.386], [6.218, 7.848, 1.864], [2.734, 2.999, 10.242], [2.306, 5.638, 3.62], [8.824, 2.53, 8.43], [6.342, 8.954, 5.582], [8.105, 3.815, 0.004], [7.551, 10.926, 3.277], [7.099, 4.773, 8.371], [6.292, 2.167, 1.771], [2.882, 9.548, 8.932], [9.911, 1.335, 4.152], [0.369, 2.088, 0.399], [8.992, 1.924, 1.627], [1.625, 1.833, 3.864], [4.42, 1.103, 10.638], [9.821, 9.503, 4.818], [8.824, 6.686, 5.151], [5.22, 7.98, 7.797], [2.585, 3.628, 5.396], [10.71, 2.189, 6.427], [10.593, 9.601, 7.324], [5.18, 3.985, 9.837], [6.168, 1.913, 8.486], [2.718, 1.434, 7.722], [1.049, 0.192, 1.944], [3.313, 4.547, 1.39], [5.376, 10.601, 7.684], [4.971, 9.154, 10.549], [6.852, 5.553, 3.269], [3.131, 10.099, 1.297], [4.404, 7.255, 3.899], [5.95, 4.679, 1.086], [8.111, 6.435, 10.86], [6.265, 6.046, 5.888], [3.086, 8.8, 6.134], [0.765, 7.875, 1.494], [3.709, 7.527, 1.428], [5.69, 6.685, 10.117], [8.508, 4.132, 6.409], [3.589, 2.007, 2.284], [10.775, 4.609, 5.213], [1.067, 7.205, 6.875], [3.589, 0.672, 5.26], [0.933, 3.676, 2.219], [8.915, 8.942, 0.245], [9.866, 5.774, 8.009], [1.354, 4.588, 7.598], [3.562, 5.899, 6.447], [1.048, 10.888, 5.837], [4.658, 4.356, 3.702], [10.306, 0.296, 9.682], [8.092, 7.918, 7.788], [9.366, 7.001, 2.537], [10.739, 8.066, 9.579], [10.837, 3.537, 9.571], [4.787, 10.3, 3.169], [2.736, 6.325, 9.304], [9.357, 4.312, 3.129], [1.951, 9.275, 3.853]], "Ti": [[6.101, 4.537, 4.759], [4.755, 9.342, 1.578], [6.82, 9.263, 7.353], [9.965, 6.01, 3.974], [7.431, 0.76, 1.608], [6.772, 5.05, 10.177], [7.242, 2.801, 7.43]], "Zr": [[0.045, 1.761, 2.432], [10.065, 7.275, 0.552], [10.333, 3.826, 7.689], [7.617, 3.897, 2.029], [9.427, 9.588, 9.019], [5.976, 0.26, 9.751], [1.27, 3.99, 0.214], [9.743, 0.173, 6.026], [4.507, 3.005, 0.578], [9.432, 2.109, 10.356], [2.789, 0.115, 3.17], [3.439, 10.467, 7.199], [0.74, 8.841, 5.64], [8.042, 6.109, 7.054], [4.943, 6.076, 2.295], [0.782, 6.506, 8.76], [9.2, 3.078, 4.818], [1.776, 1.825, 5.948], [2.125, 7.579, 2.802], [6.987, 8.186, 10.917], [1.674, 5.572, 5.663]]}}, "run_times": ["melt and quench on the learned potential PET-MAD-S 1.6 (with VASP's single points, to correct its pressure), 6 runs (97 to 103 atoms): 7,205 to 9,702 s each on 4 vCPUs (AMD EPYC).", "r²SCAN+rVV10 relaxation in VASP, 6 runs (97 to 103 atoms): 512 to 2,250 s each on 16 vCPUs (AMD EPYC, Intel Xeon).", "r²SCAN response to a field in VASP, 4 runs (97 to 103 atoms): 1,470 to 3,840 s each on 16 vCPUs (AMD EPYC, Intel Xeon).", "r²SCAN+rVV10 force constants in VASP, 4 runs (97 to 103 atoms): 622 to 1,397 s each on 16 vCPUs (AMD EPYC, Intel Xeon).", "r²SCAN+rVV10 elastic constants in VASP, 6 runs (97 to 103 atoms): 1,096 to 3,556 s each on 16 vCPUs (AMD EPYC, Intel Xeon).", "HSE06 levels in VASP, 4 runs (97 to 103 atoms): 227 to 364 s each on 16 vCPUs (AMD EPYC, Intel Xeon).", "r²SCAN optical spectrum in VASP, 4 runs (97 to 103 atoms): 775 to 1,597 s each on 16 vCPUs (AMD EPYC, Intel Xeon)."]}